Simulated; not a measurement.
{"title": "Selective deposition: binding and first reactions of RuO₄ [ruthenium tetroxide] on bare amorphous HfO₂", "series": [{"series": "Selective deposition: RuO₄ [ruthenium tetroxide] on each surface", "what_changes": "the surface"}, {"series": "Selective deposition: each precursor on bare amorphous HfO₂", "what_changes": "the precursor"}], "method": {"slab": "The slab was cut from a glass that the learned potential PET-MAD-S 1.6 quenched from the melt, and that r²SCAN+rVV10 relaxed to zero stress. Its lower part is held, and carries three split water molecules. That potential placed the water, and annealed the slab, and r²SCAN+rVV10 then chose among several forms. For this record DFT relaxed all but the 49 held atoms of the slab's 93 (Hf₂₈H₆O₅₉), in a periodic cell of 11.05 by 10.82 Å at 92° (1.19 nm²) that is 27.5 Å high.", "dft": "Plane-wave PAW DFT, with a cutoff of 540 eV (around which the plane waves fade out), the Γ point alone, Gaussian smearing of 0.01 eV and a dipole correction. Each gas is one molecule in a box, at the same cutoff. Structures were converged on r²SCAN+rVV10's own forces, to 0.03 eV/Å unless a doubt says otherwise, by our optimiser, in which a learned potential only chooses the next point. Each energy is then a single point with a search for lower electronic states, magnetic ones included. The values in HSE06-D3(BJ), optB88-vdW and rev-vdW-DF2 are such single points on r²SCAN+rVV10's structures, and not those methods' own minima or saddles. ωB97M-V was run only where r²SCAN+rVV10 gives the slab a gap of over 1.2 eV in all the states concerned.", "search_for_poses": "Poses of the whole molecule were proposed by the learned potential PET-MAD-S 1.6.0 and another learned potential, from 208 starts and by brief heating. DFT relaxed 6 of the lowest. The bound state is the lowest that stayed whole, of those and of the reactions' own starts, and a lower one may exist.", "search_for_reactions": "None of the sorts of reaction that we search suits this molecule and face, so only its binding was calculated. That doesn't show that it can't react.", "states": "All of these are r²SCAN+rVV10's, unless a key names another method. An atom's number is its place in the cell, and a bonded neighbour is any atom within about 1.3 times the sum of the covalent radii, which at a saddle can be a mere contact. An imaginary wavenumber is from DFT's curvature along a direction that the optimiser's model gave, so its size is a lower limit. A slab's gap and edges are those of the whole thin slab at its k-points, surface states and underside included, so they aren't the material's own. Where a molecule has no bound empty level, its LUMO is a state of its box. The dipole is the whole cell's, and is positive where its positive end is on top. Positions are those of the molecule and the atoms that hold it, with the vacuum along +z."}, "known_errors": ["This method's transition states missed our check against measurements: r²SCAN+rVV10 put 18 of 19, mostly of small molecules on silicon and metals, lower against the gas than experiments do, and was off by 0.38 eV on average (76% of their mean size, or 3.7 decades in a rate at 250 °C), and rev-vdW-DF2 by 0.30 eV (59%). A second check judged r²SCAN+rVV10's mean errors by pass marks that we fixed beforehand. Its measurements are mostly of small molecules, and its desorptions mostly of weakly bound ones, near 200 K. The 55 free-energy barriers to desorption from metals were 22% off, mostly too high, which passes, but is no better than guessing one value for all (rev-vdW-DF2 was 30% off, mostly too low, and misses). Without Au and Ag r²SCAN+rVV10's error is 32%, which would miss. The 31 on bare oxides and graphite were 18% off, which passes (rev-vdW-DF2 was 29% off, and misses). The 20 prefactors of desorption were 1.5 decades off, mostly too high, which only just passes, but is no better than guessing one value for all. The 16 free-energy barriers to a first reaction on metals were 26% off, mostly too low, which misses (rev-vdW-DF2 was 26% off, mostly too low, and misses). The 14 free-energy barriers to a layer's decomposition on metals were 51% off, mostly too high, which misses, and is no better than guessing one value for all (rev-vdW-DF2 was 50% off, and misses). The worst was four times too high, in a perfect layer that left its fragments no free site, and 3 more layers gave no value. The 10 chances that a precursor reacts at a collision were 4.2 decades off, too high in 8, which misses, and is no better than guessing one value for all (rev-vdW-DF2 was 4.0 decades off, too high in 8, and misses). About half of those references are our estimates from the dose that saturates a face, whereas the calculation is for its best site. The 12 chances that H₂ or CH₄ reacts at a collision with a metal were 1.6 decades off, too high in 12, which passes (rev-vdW-DF2 was 1.0 decades off, too high in 10, and passes). The 43 full layers' densities were 27% off, which misses. On metals the outcome was right for 42 of 43 molecules that react on heating, and 18 of 27 that leave whole, which misses. Another 5 of its slowest cases hadn't ended. No rate was checked for a precursor of Mo, Ru or Hf, on a native oxide, or for any precursor on a layer.", "In r²SCAN+rVV10, 39 bound states moved by 0.02 eV on average (1% of the binding), and by 0.2 eV at most. The tops of 34 fastest reactions moved by 0.11 eV (11% of the barrier): four were lower by 0.1 to 0.5 eV, and three were higher, the worst by 0.8 and 1.2 eV. Once a slower reaction's top fell by 0.5 eV, which made it the fastest. Both searches share their potentials and their rules for sites, so they can miss the same path.", "Outside the rates, energies are electronic ones, extrapolated to no smearing, with no zero-point, thermal or entropy terms and no spin–orbit coupling. They hold for this slab and coverage, and the slab's size wasn't varied for this case.", "The face is one ideal slab, without steps, defects or impurities other than any that its description names, and it carries one such molecule in each cell.", "These are calculated steps on ideal slabs, and no forecast of whether or where a film grows, even where the methods agree. A rule that we built on such steps called 22 of 50 published cases of selective deposition rightly (44%), where always saying “no selectivity” gets 25."], "doubts": ["This is one patch of 1.2 nm² of one glass, whose sites differ from each other and from other patches'."], "binding": {"value": {"quantity": "adsorption energy, which is negative where it binds. With its sign turned it's the barrier to desorption, if none lies in the way of adsorption", "eV": {"r²SCAN+rVV10": -1.51, "HSE06-D3(BJ)": -1.25, "optB88-vdW": -1.33, "rev-vdW-DF2": -1.17}, "agreement": "The slab's 4 methods with dispersion agree on the sign, and span 0.34 eV, or 23% of r²SCAN+rVV10's value."}, "relaxed_poses_above_the_lowest_in_r²SCAN+rVV10_eV": "0.00, 0.10, 0.18, 0.19, 0.20, 0.32. These are the relaxations' own energies, before any search for a lower magnetic state.", "held_by": "2 bonds between its O and the face's Hf and 1 bond between its Ru and the face's O", "shortest_distances_Å": {"its O to the face's Hf": 2.11, "its Ru to the face's O": 1.95}, "its_most_stretched_bond": "Ru–O, by 8%", "states": {"the surface alone": {"bonded_neighbours_Å": {"O82": "Hf64 1.97, Hf74 2.01", "Hf84": "O68 2.01, O83 2.01, O54 2.02, O81 2.06, O78 2.22"}, "bader_charges_e": {"O82": -1.26, "Hf84": 2.67}, "gap_eV": {"r²SCAN+rVV10": 4.29, "HSE06-D3(BJ)": 5.35}, "band_edges_from_the_vacuum_eV": {"r²SCAN+rVV10": {"highest_filled": -7.09, "lowest_empty": -2.8}, "HSE06-D3(BJ)": {"highest_filled": -7.79, "lowest_empty": -2.43}}, "dipole_e_Å": -0.37}, "the free molecule": {"bonded_neighbours_Å": {"Ru94": "O98 1.68, O95 1.68, O97 1.68, O96 1.68", "O97": "Ru94 1.68"}, "bader_charges_e": {"Ru94": 2.42, "O97": -0.61}, "homo_lumo_gap_eV": {"r²SCAN+rVV10": 3.5, "HSE06-D3(BJ)": 4.49}}, "the bound molecule": {"bonded_neighbours_Å": {"O82": "Ru94 1.95, Hf64 2.08, Hf74 2.24", "Hf84": "O68 2.01, O81 2.09, O83 2.09, O97 2.11, O54 2.22, O78 2.22", "Ru94": "O98 1.68, O95 1.69, O96 1.79, O97 1.82, O82 1.95", "O97": "Ru94 1.82, Hf84 2.11"}, "bader_charges_e": {"O82": -1.13, "Hf84": 2.73, "Ru94": 2.45, "O97": -0.91, "sum over the atoms from the gas": -0.35}, "gap_eV": {"r²SCAN+rVV10": 1.11, "HSE06-D3(BJ)": 1.97}, "dipole_e_Å": -0.45}}, "vibrations": {"method": "r²SCAN+rVV10, harmonic, with imaginary wavenumbers written as negative", "moving_atoms": "O5Ru", "zero_point_energy_less_the_reactants_eV": 0.03, "wavenumbers_per_cm": [968, 939, 800, 736, 692, 536, 430, 413, 388, 375, 320, 263, 186, 146, 142, 124, 102, 27]}, "positions_Å": "O54 0.77 -3.97 13.95; Hf64 2.59 -0.71 14.71; O68 3.33 -2.72 14.23; Hf74 5.03 1.00 16.43; O78 1.20 -5.81 15.87; O81 3.66 -5.59 15.50; O82 3.59 -0.72 16.54; O83 1.25 -2.22 15.83; Hf84 2.37 -3.95 15.49; Ru94 4.22 -1.77 18.06; O95 5.76 -2.45 18.02; O96 4.72 -0.09 18.37; O97 3.43 -3.11 17.11; O98 3.44 -2.07 19.52"}, "rates": {"about": "Rates are by transition-state theory, from each named method's energies on r²SCAN+rVV10's structures, with a value for each temperature. The spread is the range of the methods' logarithms. rev-vdW-DF2 and optB88-vdW are close kin, so their agreement shows little. Gases are ideal, with their translation, rigid rotation, symmetry number and spin. Calculated vibrations are r²SCAN+rVV10's harmonic ones, of the whole molecule and of the surface's light atoms that it engages. A small imaginary one counts as real, and any under 50 cm⁻¹ is raised to that. Every site is taken to cover 0.2 nm², to match the calculated one, to ignore its neighbours and to trap each molecule that strikes it while it's empty. Desorption follows from that by detailed balance. “At once” marks a constant over kT/h, about 10¹³ s⁻¹, where this theory fails and no spread is given. Tunnelling, other conformers and a weakly bound molecule's free gliding are left out, so the spread isn't the whole error. These are single steps on an ideal face, and not rates of growth.", "celsius": [150, 250, 350, 450], "gas_pressure_Pa": 10, "log10_collisions_with_a_site_per_second": [4.3, 4.3, 4.2, 4.2], "the_whole_molecule": {"vibrations": "calculated", "entropy_of_adsorption_J_per_mol_K_at_250_C_and_1_bar": -174, "desorption": {"log10_prefactor_per_second_at_250_C": 17.1, "arrhenius_activation_energy_eV_at_250_C": {"r²SCAN+rVV10": 1.4, "rev-vdW-DF2": 1.07, "optB88-vdW": 1.23, "HSE06-D3(BJ)": 1.15}, "log10_rate_constant_per_second": {"r²SCAN+rVV10": [0.3, 3.6, 5.7, 7.3], "rev-vdW-DF2": [4.4, 6.8, 8.5, 9.6], "optB88-vdW": [2.5, 5.3, 7.2, 8.5], "HSE06-D3(BJ)": [3.4, 6.0, 7.8, 9.1], "spread": [4.1, 3.2, 2.8, 2.3]}}, "log10_share_of_sites_taken_if_it_did_not_react": {"r²SCAN+rVV10": [0.0, -0.1, -1.5, -3.1], "rev-vdW-DF2": [-0.3, -2.6, -4.2, -5.4], "optB88-vdW": [0.0, -1.1, -2.9, -4.3], "HSE06-D3(BJ)": [-0.1, -1.8, -3.6, -4.9], "spread": [0.3, 2.5, 2.7, 2.3]}}}, "run_times": ["placing of the adsorbate's starts, by geometry alone: 2 s on 4 vCPUs (AMD EPYC).", "relaxations with a learned potential, and not DFT, 2 runs (98 atoms): 2 to 27 s each on one shared H100.", "anneals by molecular dynamics, and relaxations with a learned potential, and not DFT (98 atoms): 34 s on one shared H100.", "search for poses with the learned potential PET-MAD-S 1.6.0 and D3 (98 atoms): 1,223 s on 16 vCPUs (AMD EPYC).", "r²SCAN+rVV10 relaxation, with the learned potential PET-MAD choosing the steps, 8 runs (93 to 98 atoms): 49 to 172 s each on 16 vCPUs (AMD EPYC, Intel Xeon).", "r²SCAN+rVV10 single point, with a search for lower electronic states, 3 runs (93 to 98 atoms): 100 to 240 s each on 16 vCPUs (AMD EPYC, Intel Xeon).", "r²SCAN+rVV10 relaxation of a molecule in the DFT code, with the learned potential PET-MAD choosing the steps (5 atoms): 27 s on 8 vCPUs (AMD EPYC).", "r²SCAN+rVV10 single point of a molecule in the DFT code, with a search for lower electronic states (5 atoms): 35 s on 8 vCPUs (AMD EPYC).", "r²SCAN+rVV10 force constants by finite differences in the DFT code, 2 runs (93 to 98 atoms): 89 to 545 s each on 16 vCPUs (AMD EPYC).", "r²SCAN+rVV10 force constants by finite differences in the DFT code (5 atoms): 96 s on 8 vCPUs (AMD EPYC).", "rev-vdW-DF2 single point, with a search for lower electronic states, 2 runs (93 to 98 atoms): 39 to 253 s each on 16 vCPUs (AMD EPYC, Intel Xeon).", "optB88-vdW single point, with a search for lower electronic states, 2 runs (93 to 98 atoms): 70 to 320 s each on 16 vCPUs (Intel Xeon).", "HSE06-D3(BJ) single point, with a search for lower electronic states, 2 runs (93 to 98 atoms): 419 to 795 s each on 16 vCPUs (AMD EPYC).", "rev-vdW-DF2 single point of a molecule in the DFT code, with a search for lower electronic states (5 atoms): 14 s on 8 vCPUs (AMD EPYC).", "optB88-vdW single point of a molecule in the DFT code, with a search for lower electronic states (5 atoms): 13 s on 8 vCPUs (AMD EPYC).", "HSE06-D3(BJ) single point of a molecule in the DFT code, with a search for lower electronic states (5 atoms): 16 s on 8 vCPUs (AMD EPYC)."]}